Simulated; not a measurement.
{"formula": "C14H10N2O9Zn", "space_group": "C2/c", "property": "refractive index and optical absorption", "method": {"name": "r²SCAN+rVV10 by independent particles, moved to HSE06's gap, without excitons, local fields, phonons or spin–orbit coupling", "program": "dft", "known_error": "In our tests on three crystals of molecules or rare-gas atoms the refractive index was 6 to 9% too high, partly because their relaxed cells are denser than the measured ones."}, "notes": ["Local fields, which are strong in a molecule or a molecular ion, would lower the index most along its bonds, and can halve the birefringence, though they hardly changed a carbonate's.", "The onsets rest on HSE06's gap, which is too narrow in such crystals, and leave out excitons, which lower a real edge and so take back much of that error, or reverse it. In our two tests, that gap lay 0.3 and 0.4 eV above the measured edge of absorption.", "The remaining notes are on the crystal's structure and ground state.", "In a crystal of molecules, the gap in r²SCAN+rVV10 was typically 35 to 45% narrower than by G₀W₀ in our tests."], "values": {"refractive_index_at_long_wavelengths": 1.73, "electronic_permittivity": 3.01, "refractive_index_at_589_nm": 1.77, "refractive_index_at_589_nm_by_polarisation": {"along b": 1.59, "at 53° from a": 1.78, "at 30° from c": 1.94}, "birefringence_at_long_wavelengths": 0.317, "birefringence_at_589_nm": 0.352, "abbe_number": 26, "onset_of_direct_absorption_at_1_per_μm_eV": 4.56, "onset_above_band_gap_eV": 0.18, "onset_of_direct_absorption_at_10_per_μm_eV": 4.9, "direct_absorption_at_589_nm_per_μm": 0, "efficiency_of_an_ideal_solar_cell_0.5_μm_thick_by_direct_absorption_percent": 0.0}, "structure": {"cell": {"a": 17.948, "b": 6.897, "c": 12.433, "beta": 112.9}, "sites": [["N", "8f", 0.099, 0.1941, 0.3545], ["H", "8f", 0.0059, 0.2989, 0.6876], ["H", "8f", 0.0961, 0.3827, 0.0656], ["H", "8f", 0.1611, 0.0213, 0.6268], ["H", "8f", 0.16, 0.188, 0.2445], ["H", "8f", 0.2213, 0.4187, 0.9202], ["Zn", "4e", 0, 0.3423, 0.25], ["C", "8f", 0.0288, 0.2203, 0.4858], ["C", "8f", 0.0994, 0.1489, 0.4599], ["C", "8f", 0.1626, 0.049, 0.5423], ["C", "8f", 0.1615, 0.1427, 0.3286], ["C", "8f", 0.2027, 0.4992, 0.1257], ["C", "8f", 0.2275, 0.0419, 0.4071], ["C", "8f", 0.2277, -0.0065, 0.5157], ["O", "4e", 0, 0.6231, 0.25], ["O", "8f", 0.0275, 0.184, 0.5823], ["O", "8f", 0.0244, 0.317, 0.0967], ["O", "8f", 0.1427, 0.4133, 0.0409], ["O", "8f", 0.2021, 0.4573, 0.7204]], "relaxed_in": "r²SCAN+rVV10", "starting_structure": "a measured one from the Crystallography Open Database"}, "ground_state": {"method": "r²SCAN+rVV10", "program": "dft", "energy_above_hull_meV_per_atom": 180, "magnetic_order": "none"}, "notes_on_the_results": {"notes": ["Every transition is moved up by 1.22 eV, which makes the least direct gap 4.37 eV, as in HSE06. That is also its band gap.", "The transition across r²SCAN+rVV10's least direct gap, at Γ, is forbidden or nearly so: its Kane energy 2|p|²/m is under 0.01 eV. The first transition at that point whose mean Kane energy is 1 eV or more lies 0.53 eV higher.", "Some polarisation reaches 1 per μm at 4.47 eV, and at 4.73 eV all of them do, a spread of 0.26 eV. The first polarisation lies at 3° from a and the last at 36° from c, 74° apart.", "Up to 11 eV, the mean ε₂, smoothed by 0.1 eV, has 6 peaks, of which the lowest in energy and the most prominent are 2.6 at 5.1 eV, 4.0 at 5.8 eV, 2.7 at 7.0 eV and 1.5 at 9.9 eV.", "The remaining notes are on the crystal's structure and ground state.", "Its volume ends 6% smaller than in the measured structure from which it began. The calculation leaves out thermal and zero-point expansion."]}, "run_times": {"this_property": ["HSE06 single point with band energies (72 atoms, 12 k-points, bands at 7 k-points): 48 s on 32 vCPUs (Intel Xeon).", "r²SCAN+rVV10 single point with independent-particle optics (72 atoms, 30 k-points, 314 bands, k·p interpolation between the k-points): 88 s on 16 vCPUs (Intel Xeon).", "r²SCAN+rVV10 single point with independent-particle optics (72 atoms, 30 k-points, 1 k-point for the optics, 100 empty bands): 55 s on 16 vCPUs (Intel Xeon).", "Together these used 64 vCPU-minutes."]}}